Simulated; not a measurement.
{"formula": "Ag2GaAsSe4", "space_group": "I-4", "property": "relaxed structure and formation energy", "method": {"name": "r²SCAN+rVV10", "program": "dft"}, "notes": ["A learned potential took the relaxation's first steps, and DFT finished it. No distortion of lower symmetry was looked for, except any that an order of spins or orbitals brings, so the crystal may be unstable against one.", "The hull is built from a list of measured and predicted phases of these elements, in the same method. Most of those were relaxed by a learned potential and then loosely by DFT, which in a few left the potential's cell as it was.", "In our tests the cohesive energies of 22 transition metals missed by 0.4 eV per atom on average, and a compound carries its elements' errors in proportion.", "A label such as Ag1 counts that element's sites, in the structure's order.", "Our list of phases has no other structure of this formula, so none was compared.", "r²SCAN+rVV10 puts Cu's and Ag's filled d levels too high, so such a compound's gap is typically 0.6 to 1.1 eV too narrow, and can close."], "values": {"formation_energy_eV_per_atom": -0.202, "energy_above_hull_meV_per_atom": 126, "cohesive_energy_eV_per_atom": 3.11, "band_gap_eV": 1.03, "gap_is_direct": false, "least_direct_gap_eV": 1.28, "density_g_per_cm3": 5.39, "volume_Å3_per_atom": 26.04, "magnetic_order": "none", "dimensions_of_bonding": 3, "is_polar": false, "nearest_neighbours_Å": {"Ga–Se": 2.42, "As–Se": 2.6, "Ag–Se": 2.62}, "neighbours": {"Ag1": "4 Se at 2.65 Å [AgSe₄ tetrahedron, angles 105 to 118°]", "Ag2": "4 Se at 2.62 Å [AgSe₄ tetrahedron]", "Ga": "4 Se at 2.42 Å [GaSe₄ tetrahedron]", "As": "4 Se at 2.60 Å [AsSe₄ tetrahedron]", "Se": "1 Ga at 2.42 Å, 1 As at 2.60 Å and 2 Ag at 2.62 and 2.65 Å"}, "lowest_mixture_of_other_formulas": [{"formula": "AgAsSe2", "space_group": "R-3", "share_of_atoms": 0.5, "formation_energy_eV_per_atom": -0.141, "structure_is_by_analogy": true}, {"formula": "AgGaSe2", "space_group": "I-42d", "share_of_atoms": 0.5, "formation_energy_eV_per_atom": -0.515, "structure_is_from": "the Materials Project"}], "energy_above_that_mixture_meV_per_atom": 126}, "structure": {"cell": {"a": 6.037, "c": 11.434}, "sites": [["Ag", "2a", 0, 0, 0], ["Ag", "2c", 0, 0.5, 0.25], ["Ga", "2b", 0, 0, 0.5], ["As", "2d", 0, 0.5, 0.75], ["Se", "8g", 0.2325, 0.2355, 0.6188]], "relaxed_in": "r²SCAN+rVV10", "before_relaxation": {"source": "a calculated one from the Alexandria database", "space_group": "I-4", "cell": {"a": 6.109, "c": 11.692}, "sites": [["Ag", "2a", 0, 0, 0], ["Ag", "2c", 0, 0.5, 0.25], ["Ga", "2b", 0, 0, 0.5], ["As", "2d", 0, 0.5, 0.75], ["Se", "8g", 0.2321, 0.237, 0.6195]]}}, "notes_on_the_results": {"notes": ["Through its 4 Se, each Ag shares corners with 4 Ag (Ag–Se–Ag 104°), 4 Ga and 4 As. Through its 4 Se, Ga shares corners with 8 Ag and 4 As. Through its 4 Se, As shares corners with 8 Ag and 4 Ga.", "The formation energy is relative to fcc Ag, α-Ga, grey As and trigonal Se.", "No moments survive from a start with parallel spins.", "The band gap is indirect, from a point near k = (0.33, 0.06, 0) to the zone-boundary point k = (0.5, 0.5, 0). The least direct gap lies at a point near k = (0, 0, 0.4). Here k is in the reciprocal axes of the conventional cell."], "on_the_method": {"known_error": "On compounds with a large volume per atom in our tests, it missed measured formation enthalpies by 0.06 eV per atom and volumes by 1.7% on average. Its competing phases and elements may have used any of our builds. Put on one zero, their energies agreed within 0.13 meV per atom in nine of ten, but about one magnetic run in fifty ended in another state."}}, "run_times": {"relaxation_and_ground_state": ["The learned potential PET-MAD, first guess at the structure, which DFT may not use (8 atoms): 12 s on 4 vCPUs (AMD EPYC).", "r²SCAN+rVV10 single point, 2 runs (8 atoms): 17 s (200 k-points) and 18 s (4×4×4 k-mesh, spin-polarised) on 4 vCPUs (AMD EPYC).", "r²SCAN+rVV10 relaxation (8 atoms, 4×4×4 k-mesh, 5 steps): 17 s on 4 vCPUs (AMD EPYC).", "r²SCAN+rVV10 single point with band energies, 3 runs (8 atoms, 4×4×4 k-mesh): from 12 s (bands at 15 k-points) to 21 s (bands at 64 k-points) on 4 vCPUs (AMD EPYC), summing to 47 s.", "Together these used 7.4 vCPU-minutes."]}}